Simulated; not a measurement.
{"formula": "Y3Pd7P4", "space_group": "C2/m", "property": "optical response and colour of a metal", "method": {"name": "r²SCAN", "program": "dft", "known_error": "In our tests on 21 metals, its reflectance near 633 nm missed the measured one by 4 percentage points in the median, but by 19 to 28 in copper, TiN and AuAl₂, and in an earlier test by 38 in VN."}, "notes": ["The spectrum is that of independent particles, without local fields or spin–orbit coupling. The free electrons' damping isn't calculated, but taken as 0.1 eV. The transitions between bands are smeared by 0.1 eV, and their lifetimes, which would smooth peaks and dips, are left out.", "A reflectance is a flat surface's at normal incidence, and the colour is that of its mirror reflection in daylight. They and ε are means over polarisations. The film is free-standing and has that mean ε, and the sunlight is AM1.5G. The sphere is far smaller than the wavelength, and a value for a range is a mean over photon energy.", "The lowest plasmon is taken as the first energy at which ε₁ rises through zero with an ε₂ under 2, or under 5 if that zero is sharp. The strongest peak of energy loss can lie far higher. Over 8 eV ε₁ often grazes zero, so the plasmon can be many eV wide, and another zero could have counted. Its energy hasn't been tested against measurement."], "values": {"unscreened_plasma_energy_of_free_electrons_eV": 2.59, "least_unscreened_plasma_energy_over_polarisations_eV": 2.15, "polarisation_of_plasmon_and_onset": "in the direction in which the crystal conducts best", "lowest_plasmon_eV": 16.1, "interband_onset_eV": null, "reflectance_percent": {"450 nm": 44, "550 nm": 42, "633 nm": 44, "650 nm": 44}, "permittivity_at_633_nm": {"ε1": 5.0, "ε2": 14}, "interband_ε2": {"0.5 eV": 45, "0.75 eV": 29, "1 eV": 24, "1.25 eV": 21, "1.5 eV": 17, "2 eV": 14, "3 eV": 12, "5 eV": 7.0}, "colour_CIELAB": {"L*": 71, "a*": 0, "b*": -1, "C*": 1}, "sunlight_absorbed_by_an_opaque_piece_percent": 51, "daylight_through_a_10_nm_film_percent": 31, "width_of_hyperbolic_range_eV": 0.0, "absorption_of_a_small_sphere_in_water_um2_per_um3": {"400 to 700 nm": 14, "700 to 1350 nm": 6.8}, "mean_interband_ε2_from_800_to_2500_nm": 26}, "structure": {"cell": {"a": 15.323, "b": 3.99, "c": 9.372, "beta": 125.64}, "sites": [["Y", "2a", 0, 0, 0], ["Y", "4i", 0.3196, 0, 0.3233], ["Pd", "2c", 0, 0, 0.5], ["Pd", "4i", 0.1671, 0, 0.4187], ["Pd", "4i", 0.3045, 0, 0.9697], ["Pd", "4i", 0.4906, 0, 0.7164], ["P", "4i", 0.1058, 0, 0.8191], ["P", "4i", 0.3409, 0, 0.7464]], "relaxed_in": "r²SCAN", "starting_structure": "a calculated one from the Alexandria database"}, "ground_state": {"method": "r²SCAN", "program": "dft", "energy_above_hull_meV_per_atom": 13, "magnetic_order": "none"}, "notes_on_the_results": {"notes": ["The free electrons' plasma energy is 2.59 eV (2.9 along b, 2.6 at 25° from a and 2.1 at 61° from c). The plasmon is given for light polarised in the direction in which the crystal conducts best. That polarisation's ε₁ first rises through zero at 0.75 eV, but with an ε₂ of 27 that is too damped to count as a plasmon. The lowest zero that is sharp, or has little loss, is the plasmon at 16.10 eV.", "For light polarised in the direction in which the crystal conducts best, the ε₂ of the transitions between bands is already over 1 at 0.3 eV, the lowest energy that is looked at, so no onset is given. A clear window, in which it stays under 1 just above the plasmon, is looked for only where the plasmon lies under 5 eV.", "At 633 nm, depending on the polarisation, the reflectance runs from 42 to 45%, a contrast of 2 points by the unrounded values.", "The absorption of a small sphere of it in water has no strong, clear peak between 0.5 and 5 eV, but rises to 56 μm² per μm³ by 5 eV. The sphere's plasmon needs ε₁ near −3.5 and a small ε₂.", "From 0.50 eV to 1.11 eV, ε₁ is negative for one polarisation and positive for another, and that is the widest of several such stretches. But to count as hyperbolic it has to be larger in size than ε₂ in both, and no such range is 0.05 eV wide. Within that stretch it comes nearest at 0.76 eV, where ε is −8.8 + 31i at 6° from a and 8.4 + 34i nearly perpendicular to the ab plane."]}, "run_times": {"this_property": ["r²SCAN single point with independent-particle optics (14 atoms, 288 k-points, 211 bands, k·p interpolation between the k-points): 77 s on 16 vCPUs (AMD EPYC)."]}}